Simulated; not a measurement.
{"formula": "HoAu", "space_group": "Cmcm", "property": "electric field gradients and quadrupole couplings", "method": {"name": "r²SCAN", "program": "our DFT code", "known_error": "These runs use's own PAW data, which differ from the ground state's."}, "notes": ["The gradients are for atoms at rest. Vzz is the tensor's principal value of largest size. A coupling is the size of eQVzz/h, for the isotope's tabulated quadrupole moment Q (Stone, IAEA, INDC(NDS)-0833, 2021).", "Spin–orbit coupling is left out, which can move the gradients at and beside Au. In our tests it moved some heavy elements' by next to nothing, and Bi's in Bi₂Se₃ by over half.", "In our tests on five metals of lanthanides with 4f in the core, each relaxed in both codes, our DFT code's and VASP's gradients at atoms other than the lanthanide and Pt differed by up to a quarter, and small ones and their asymmetries by more.", "Any hyperfine field from the 4f moments of Ho is left out.", "The remaining notes are on the crystal's structure and ground state.", "Ho is calculated as trivalent, with its 4f electrons held in the core, so their moment and levels are left out. Its PAW file is pslibrary's, regenerated with an added f projector that was set by agreement with VASP.", "The ground state's values with spin–orbit coupling are our DFT code's without it, plus the changes that VASP finds in r²SCAN, since our DFT code can't add it with our PAW files that hold 4f electrons in the core."], "caution": "The crystal's structure or ground state is in some doubt; see the notes after the results.", "structure": {"cell": {"a": 3.697, "b": 10.863, "c": 4.606}, "sites": [["Ho", "4c", 0, 0.1384, 0.25], ["Au", "4c", 0, 0.4113, 0.25]], "relaxed_in": "r²SCAN", "starting_structure": "a calculated one from the Materials Project"}, "values": {"sites": {"Ho": {"Vzz_1e21_V_per_m2": null}, "Au": {"Vzz_1e21_V_per_m2": 21.5, "asymmetry": 0.06, "Vzz_axis": "along a", "isotope": "197Au", "quadrupole_coupling_size_MHz": 284, "highest_NQR_line_MHz": 142}}}, "ground_state": {"method": "r²SCAN", "program": "our DFT code", "energy_above_hull_meV_per_atom": null, "magnetic_order_without_4f_moments": "none"}, "notes_on_the_results": {"notes": ["In 10²¹ V/m², Vzz comes out as +2.96 (asymmetry 0.65) at Ho. That isn't given as a value, since the 4f electrons are frozen as a round shell, which leaves out their own gradient.", "By Löwdin's projections in our DFT code, Au's d orbitals hold 9.55 electrons, and dxy + dx²−y² − (dxz + dyz)/2 − dz² is −0.03, with z along the axis of Vzz. These counts move charge from anions to cations, so they compare only between sites with like neighbours, and to about 0.03 electron. A positive imbalance makes Vzz more positive, but uneven p orbitals, which aren't counted, often outweigh it.", "The gradient at Au is less sure than the known error says. Those of linear gold(I) were 11 to 38% too small, and those of square-planar gold(III) up to 1.9 mm/s off, most of all where the measured one is near zero.", "The remaining notes are on the crystal's structure and ground state.", "Only estimates put some other structures of this formula higher, so one may still be lower. They rest partly on a stored DFT result in VASP's r²SCAN, shifted by a fit to the scale of our DFT code's r²SCAN, and partly on a structure that a learned potential relaxed, and DFT didn't.", "We don't give the energy above the hull, which is in doubt."]}, "run_times": {"this_property": ["Our DFT code, r²SCAN single point with electric field gradients (4 atoms, 11,520 k-points): 4.0 min on 4 vCPUs (Intel Xeon).", "Our DFT code, r²SCAN single point with electric field gradients on a coarser k-mesh as a check (4 atoms, 4,224 k-points): 41 s on 4 vCPUs (Intel Xeon).", "Our DFT code, r²SCAN single point (4 atoms, 2,160 k-points): 29 s on 4 vCPUs (AMD EPYC).", "Together these used 21 vCPU-minutes."]}}